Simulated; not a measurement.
{"formula": "Cu(NH3)2Br", "space_group": "C2/c", "property": "band gap under pressure", "method": {"name": "r²SCAN+rVV10, from cells of slightly less and more volume with the shape and atoms relaxed, at 0 K", "program": "dft", "known_error": "In our tests of r²SCAN on nine mostly stiff crystals without moments, the gap's dE/d ln V was on average 1.0 eV from the measured one and its dE/dP 7 meV per GPa, though a soft crystal's error per GPa can be many times that."}, "notes": ["Its molecules, chains or layers are only weakly bound to one another, so the modulus, and any slope per GPa, is rough.", "The remaining notes are on the crystal's structure and ground state.", "r²SCAN+rVV10 puts Cu's and Ag's filled d levels too high, so such a compound's gap is typically 0.6 to 1.1 eV too narrow, and can close."], "caution": "Some of these results are doubtful; see the notes after them.", "structure": {"cell": {"a": 6.652, "b": 12.671, "c": 5.655, "beta": 114.31}, "sites": [["Cu", "4a", 0, 0, 0], ["N", "8f", 0.1731, 0.1236, 0.0924], ["H", "8f", 0.0856, 0.1915, 0.0773], ["H", "8f", 0.216, 0.3806, 0.7172], ["H", "8f", 0.2383, 0.3689, 1.0181], ["Br", "4e", 0, 0.3701, 0.25]], "relaxed_in": "r²SCAN+rVV10", "starting_structure": "a measured one from the Crystallography Open Database"}, "values": {"gap_slope_with_pressure_meV_per_GPa": -57.8, "gap_slope_with_log_volume_eV": 0.87, "least_direct_gap_slope_with_log_volume_eV": 0.78, "hydrostatic_bulk_modulus_GPa": 15.1}, "ground_state": {"method": "r²SCAN+rVV10", "program": "dft", "energy_above_hull_meV_per_atom": 21, "band_gap_eV": 2.32, "magnetic_order": "none"}, "notes_on_the_results": {"notes": ["With 2% less and more volume (steps of 0.02 in ln V), and the shape and atoms relaxed, the pressure changes by +0.31 and −0.29 GPa, which is a bulk modulus of 15.1 GPa. Each 1% of volume changes a by 0.59%, b by 0.17% and c by 0.06%, and the angles too.", "The r²SCAN+rVV10 gap changes by −18 meV when squeezed and by +17 meV when stretched, so dE/d ln V is 0.87 eV and dE/dP is −57.8 meV per GPa.", "The least direct gap changes by −15 meV when squeezed and by +16 meV when stretched, so its dE/d ln V is 0.78 eV and its dE/dP is −51.8 meV per GPa.", "A slope of under 1 eV in the volume is within the method's error, so even its sign is unsure."]}, "run_times": {"this_property": ["r²SCAN+rVV10 relaxation in a fixed cell, 9 runs (20 atoms, 192 k-points): from 13 s (1 step) to 30 s (3 steps) on 16 vCPUs, summing to 2.6 min.", "r²SCAN+rVV10 single point with band energies, 3 runs (20 atoms, 48 k-points): from 6 s to 10 s (both of those: bands at 64 k-points) on 16 vCPUs (AMD EPYC), summing to 22 s.", "Together these used 47 vCPU-minutes."]}}